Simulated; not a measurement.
{"material": "amorphous Y₀.₆Ho₀.₄O₁.₅ on 4H-SiC", "family": "amorphous insulators on GaN and silicon carbide", "design": {"channel": "4H-SiC", "host": "Y", "guest": "Ho", "share": 0.4, "nitrogen": 0}, "what": "one periodic stack of amorphous Y₀.₆Ho₀.₄O₁.₅ and 4H-SiC(0001), with two interfaces", "formula": "Ho15Y23C120H24O69Si120", "method": "Quenched from the melt with the learned potential PET-MAD, and partly relaxed in r²SCAN (our DFT code) with the channel's inner planes held. The barriers use this stack's line-up, HSE06 edges for the channel, and dielectric-dependent PBE0 edges for the vibrating glass. The channel is two mirrored halves, whose backs are capped with hydrogen and face each other across a gap.", "check_against_measurements": {"summary": "Barriers for holes were compared with 18 photoemission values from three groups, mostly of simple oxides on GaN. A change of insulator within one group's values was 0.63 eV off, against 1.03 eV for predicting no change, but among the metal oxides alone it was hardly better than predicting no change. Barriers for electrons failed the same check (1.6 eV off, no better than no change), and oxynitrides, the interface's own dipole and the other properties are unchecked.", "properties": {"barrier for holes": {"bar": "missed, with an error in a change of 0.63 eV, where 0.5 was allowed and predicting no change gives 1.03", "least_change_taken_as_resolved": "0.65 eV"}}, "failed": {"barrier for electrons": "an error in a change of 1.63 eV, against a bar of 0.50 and 1.60 for predicting no change"}}, "known_limit": "Against 12 measured cases on GaN and SiC, ten of this method's conduction edges were within about 0.8 eV, as often high as low. MgO's was about 3 eV too low, and that of an oxide of Al and Ti 1.5 eV too high. So a change in the barrier for electrons between insulators was no better than predicting none. Where our DFT code holds a lanthanide's 4f shell in the core, it uses pslibrary's PAW files with an added f projector. That projector was set by agreement with VASP, so a repeat in VASP isn't wholly independent.", "caveats": ["The learned potential treated Ho as Y. DFT has Ho with its 4f shell in the core, so the edges leave out any 4f levels.", "By our own rule, a cell is partly crystallised if its cations' strongest Bragg peak is over half a perfect crystal's. Glassy ones have 0.15 to 0.4 of it, and some lie between.", "The hybrid's gaps of these glasses can miss those of real films by about 2 eV either way. Silica's is 9.9 eV against a measured 8.9 (Afanas'ev and Stesmans, 2000), and MgO's barriers on GaN are 2.3 eV for holes and 0.1 for electrons, against a measured 1.2 and 2.8 (Supardan and colleagues, 2019)."], "quench_ps": 13.8, "partly_crystallised": false, "strongest_bragg_peak_of_the_cations": 0.435, "barriers_ev": {"electrons": -0.44, "holes": 2.904}, "r2scan_gap_at_one_k_point_ev": 1.685, "largest_force_left_ev_angstrom": 0.228, "structure_from_learned_potential": {"lattice_angstrom": [[9.228, 5.328, 0.0], [-9.228, 5.328, 0.0], [0.0, 0.0, 47.885]], "sites_fractional": [["Si", 0.0039, 0.5089, 0.5731], ["Si", 0.1654, 0.8445, 0.5711], ["Si", 0.0022, 0.0072, 0.5722], ["Si", 0.1658, 0.335, 0.5742], ["Si", 0.3325, 0.6681, 0.5704], ["Si", 0.3377, 0.1721, 0.5732], ["Si", 0.501, 0.5001, 0.5726], ["Si", 0.6665, 0.8385, 0.5734], ["Si", 0.4967, 0.0013, 0.5725], ["Si", 0.6697, 0.332, 0.5723], ["Si", 0.8346, 0.6703, 0.5728], ["Si", 0.8331, 0.1697, 0.5734], ["C", 0.1676, 0.6739, 0.5589], ["C", 0.3345, 0.0059, 0.5586], ["C", 0.1692, 0.1716, 0.5596], ["C", 0.333, 0.4995, 0.5596], ["C", 0.5006, 0.8353, 0.5591], ["C", 0.5039, 0.3364, 0.5593], ["C", 0.6668, 0.6704, 0.5602], ["C", 0.8331, 0.0033, 0.5598], ["C", 0.6669, 0.1658, 0.559], ["C", 0.8353, 0.5037, 0.5597], ["C", 0.9965, 0.8375, 0.5587], ["C", 0.0007, 0.3379, 0.5605], ["Si", 0.1664, 0.6678, 0.5196], ["Si", 0.3337, 0.0013, 0.5197], ["Si", 0.1672, 0.1677, 0.5201], ["Si", 0.3329, 0.499, 0.52], ["Si", 0.5005, 0.8339, 0.5198], ["Si", 0.5005, 0.3336, 0.52], ["Si", 0.6667, 0.6675, 0.5202], ["Si", 0.833, 0.0005, 0.5201], ["Si", 0.6667, 0.1664, 0.5199], ["Si", 0.8338, 0.5006, 0.5201], ["Si", 0.999, 0.834, 0.5196], ["Si", 0.0, 0.334, 0.5204], ["C", 0.1667, 0.5, 0.5067], ["C", 0.3333, 0.8333, 0.5067], ["C", 0.1667, 1.0, 0.5067], ["C", 0.3333, 0.3333, 0.5067], ["C", 0.5, 0.6667, 0.5067], ["C", 0.5, 0.1667, 0.5067], ["C", 0.6667, 0.5, 0.5067], ["C", 0.8333, 0.8333, 0.5067], ["C", 0.6667, 1.0, 0.5067], ["C", 0.8333, 0.3333, 0.5067], ["C", 0.0, 0.6667, 0.5067], ["C", 0.0, 0.1667, 0.5067], ["Si", 0.1667, 0.5, 0.4671], ["Si", 0.3333, 0.8333, 0.4671], ["Si", 0.1667, 1.0, 0.4671], ["Si", 0.3333, 0.3333, 0.4671], ["Si", 0.5, 0.6667, 0.4671], ["Si", 0.5, 0.1667, 0.4671], ["Si", 0.6667, 0.5, 0.4671], ["Si", 0.8333, 0.8333, 0.4671], ["Si", 0.6667, 1.0, 0.4671], ["Si", 0.8333, 0.3333, 0.4671], ["Si", 0.0, 0.6667, 0.4671], ["Si", 0.0, 0.1667, 0.4671], ["C", 0.1667, 0.6667, 0.454], ["C", 0.3333, 0.0, 0.454], ["C", 0.1667, 0.1667, 0.454], ["C", 0.3333, 0.5, 0.454], ["C", 0.5, 0.8333, 0.454], ["C", 0.5, 0.3333, 0.454], ["C", 0.6667, 0.6667, 0.454], ["C", 0.8333, 0.0, 0.454], ["C", 0.6667, 0.1667, 0.454], ["C", 0.8333, 0.5, 0.454], ["C", 0.0, 0.8333, 0.454], ["C", 0.0, 0.3333, 0.454], ["Si", 0.1667, 0.6667, 0.4145], ["Si", 0.3333, 0.0, 0.4145], ["Si", 0.1667, 0.1667, 0.4145], ["Si", 0.3333, 0.5, 0.4145], ["Si", 0.5, 0.8333, 0.4145], ["Si", 0.5, 0.3333, 0.4145], ["Si", 0.6667, 0.6667, 0.4145], ["Si", 0.8333, 0.0, 0.4145], ["Si", 0.6667, 0.1667, 0.4145], ["Si", 0.8333, 0.5, 0.4145], ["Si", 0.0, 0.8333, 0.4145], ["Si", 0.0, 0.3333, 0.4145], ["C", 1.0, 0.5, 0.4015], ["C", 0.1667, 0.8333, 0.4015], ["C", 0.0, 0.0, 0.4015], ["C", 0.1667, 0.3333, 0.4015], ["C", 0.3333, 0.6667, 0.4015], ["C", 0.3333, 0.1667, 0.4015], ["C", 0.5, 0.5, 0.4015], ["C", 0.6667, 0.8333, 0.4015], ["C", 0.5, 1.0, 0.4015], ["C", 0.6667, 0.3333, 0.4015], ["C", 0.8333, 0.6667, 0.4015], ["C", 0.8333, 0.1667, 0.4015], ["Si", 1.0, 0.5, 0.362], ["Si", 0.1667, 0.8333, 0.362], ["Si", 0.0, 0.0, 0.362], ["Si", 0.1667, 0.3333, 0.362], ["Si", 0.3333, 0.6667, 0.362], ["Si", 0.3333, 0.1667, 0.362], ["Si", 0.5, 0.5, 0.362], ["Si", 0.6667, 0.8333, 0.362], ["Si", 0.5, 1.0, 0.362], ["Si", 0.6667, 0.3333, 0.362], ["Si", 0.8333, 0.6667, 0.362], ["Si", 0.8333, 0.1667, 0.362], ["C", 0.1667, 0.6667, 0.3488], ["C", 0.3333, 0.0, 0.3488], ["C", 0.1667, 0.1667, 0.3488], ["C", 0.3333, 0.5, 0.3488], ["C", 0.5, 0.8333, 0.3488], ["C", 0.5, 0.3333, 0.3488], ["C", 0.6667, 0.6667, 0.3488], ["C", 0.8333, 0.0, 0.3488], ["C", 0.6667, 0.1667, 0.3488], ["C", 0.8333, 0.5, 0.3488], ["C", 0.0, 0.8333, 0.3488], ["C", 0.0, 0.3333, 0.3488], ["H", 0.1667, 0.6667, 0.3265], ["H", 0.3333, 0.0, 0.3265], ["H", 0.1667, 0.1667, 0.3265], ["H", 0.3333, 0.5, 0.3265], ["H", 0.5, 0.8333, 0.3265], ["H", 0.5, 0.3333, 0.3265], ["H", 0.6667, 0.6667, 0.3265], ["H", 0.8333, 0.0, 0.3265], ["H", 0.6667, 0.1667, 0.3265], ["H", 0.8333, 0.5, 0.3265], ["H", 0.0, 0.8333, 0.3265], ["H", 0.0, 0.3333, 0.3265], ["Si", 0.005, 0.499, 0.998], ["Si", 0.1669, 0.8333, 0.9985], ["Si", 0.9991, 0.9984, 0.9989], ["Si", 0.1696, 0.3265, 0.0011], ["Si", 0.3318, 0.6642, 0.9989], ["Si", 0.3414, 0.1675, 0.0009], ["Si", 0.4977, 0.4956, 0.0006], ["Si", 0.6661, 0.8313, 0.9989], ["Si", 0.4976, 0.9967, 0.0008], ["Si", 0.6704, 0.3384, 0.9994], ["Si", 0.8306, 0.6666, 0.0002], ["Si", 0.8324, 0.1708, 0.9995], ["C", 0.1672, 0.6667, 0.0123], ["C", 0.3321, 0.997, 0.0135], ["C", 0.1683, 0.1607, 0.0134], ["C", 0.3321, 0.4986, 0.0132], ["C", 0.4998, 0.8302, 0.0125], ["C", 0.5035, 0.3341, 0.0141], ["C", 0.6645, 0.666, 0.0133], ["C", 0.8326, 0.0004, 0.0119], ["C", 0.665, 0.1672, 0.0129], ["C", 0.8387, 0.5019, 0.0123], ["C", 0.9999, 0.8332, 0.0124], ["C", 0.0028, 0.3331, 0.0126], ["Si", 0.1665, 0.6666, 0.052], ["Si", 0.3327, 0.9992, 0.0527], ["Si", 0.1667, 0.1652, 0.0526], ["Si", 0.333, 0.5001, 0.0525], ["Si", 0.5, 0.8324, 0.0523], ["Si", 0.5009, 0.3335, 0.0529], ["Si", 0.6662, 0.6668, 0.0525], ["Si", 0.8331, 0.9999, 0.052], ["Si", 0.6663, 0.1669, 0.0523], ["Si", 0.8347, 0.5004, 0.0521], ["Si", 0.0004, 0.8336, 0.0521], ["Si", 0.0004, 0.3338, 0.0522], ["C", 0.1667, 0.5, 0.0656], ["C", 0.3333, 0.8333, 0.0656], ["C", 0.1667, 1.0, 0.0656], ["C", 0.3333, 0.3333, 0.0656], ["C", 0.5, 0.6667, 0.0656], ["C", 0.5, 0.1667, 0.0656], ["C", 0.6667, 0.5, 0.0656], ["C", 0.8333, 0.8333, 0.0656], ["C", 0.6667, 1.0, 0.0656], ["C", 0.8333, 0.3333, 0.0656], ["C", 0.0, 0.6667, 0.0656], ["C", 0.0, 0.1667, 0.0656], ["Si", 0.1667, 0.5, 0.1052], ["Si", 0.3333, 0.8333, 0.1052], ["Si", 0.1667, 1.0, 0.1052], ["Si", 0.3333, 0.3333, 0.1052], ["Si", 0.5, 0.6667, 0.1052], ["Si", 0.5, 0.1667, 0.1052], ["Si", 0.6667, 0.5, 0.1052], ["Si", 0.8333, 0.8333, 0.1052], ["Si", 0.6667, 1.0, 0.1052], ["Si", 0.8333, 0.3333, 0.1052], ["Si", 0.0, 0.6667, 0.1052], ["Si", 0.0, 0.1667, 0.1052], ["C", 0.1667, 0.6667, 0.1183], ["C", 0.3333, 0.0, 0.1183], ["C", 0.1667, 0.1667, 0.1183], ["C", 0.3333, 0.5, 0.1183], ["C", 0.5, 0.8333, 0.1183], ["C", 0.5, 0.3333, 0.1183], ["C", 0.6667, 0.6667, 0.1183], ["C", 0.8333, 0.0, 0.1183], ["C", 0.6667, 0.1667, 0.1183], ["C", 0.8333, 0.5, 0.1183], ["C", 0.0, 0.8333, 0.1183], ["C", 0.0, 0.3333, 0.1183], ["Si", 0.1667, 0.6667, 0.1578], ["Si", 0.3333, 0.0, 0.1578], ["Si", 0.1667, 0.1667, 0.1578], ["Si", 0.3333, 0.5, 0.1578], ["Si", 0.5, 0.8333, 0.1578], ["Si", 0.5, 0.3333, 0.1578], ["Si", 0.6667, 0.6667, 0.1578], ["Si", 0.8333, 0.0, 0.1578], ["Si", 0.6667, 0.1667, 0.1578], ["Si", 0.8333, 0.5, 0.1578], ["Si", 0.0, 0.8333, 0.1578], ["Si", 0.0, 0.3333, 0.1578], ["C", 1.0, 0.5, 0.1708], ["C", 0.1667, 0.8333, 0.1708], ["C", 0.0, 0.0, 0.1708], ["C", 0.1667, 0.3333, 0.1708], ["C", 0.3333, 0.6667, 0.1708], ["C", 0.3333, 0.1667, 0.1708], ["C", 0.5, 0.5, 0.1708], ["C", 0.6667, 0.8333, 0.1708], ["C", 0.5, 1.0, 0.1708], ["C", 0.6667, 0.3333, 0.1708], ["C", 0.8333, 0.6667, 0.1708], ["C", 0.8333, 0.1667, 0.1708], ["Si", 1.0, 0.5, 0.2103], ["Si", 0.1667, 0.8333, 0.2103], ["Si", 0.0, 0.0, 0.2103], ["Si", 0.1667, 0.3333, 0.2103], ["Si", 0.3333, 0.6667, 0.2103], ["Si", 0.3333, 0.1667, 0.2103], ["Si", 0.5, 0.5, 0.2103], ["Si", 0.6667, 0.8333, 0.2103], ["Si", 0.5, 1.0, 0.2103], ["Si", 0.6667, 0.3333, 0.2103], ["Si", 0.8333, 0.6667, 0.2103], ["Si", 0.8333, 0.1667, 0.2103], ["C", 0.1667, 0.6667, 0.2235], ["C", 0.3333, 0.0, 0.2235], ["C", 0.1667, 0.1667, 0.2235], ["C", 0.3333, 0.5, 0.2235], ["C", 0.5, 0.8333, 0.2235], ["C", 0.5, 0.3333, 0.2235], ["C", 0.6667, 0.6667, 0.2235], ["C", 0.8333, 0.0, 0.2235], ["C", 0.6667, 0.1667, 0.2235], ["C", 0.8333, 0.5, 0.2235], ["C", 0.0, 0.8333, 0.2235], ["C", 0.0, 0.3333, 0.2235], ["H", 0.1667, 0.6667, 0.2458], ["H", 0.3333, 0.0, 0.2458], ["H", 0.1667, 0.1667, 0.2458], ["H", 0.3333, 0.5, 0.2458], ["H", 0.5, 0.8333, 0.2458], ["H", 0.5, 0.3333, 0.2458], ["H", 0.6667, 0.6667, 0.2458], ["H", 0.8333, 0.0, 0.2458], ["H", 0.6667, 0.1667, 0.2458], ["H", 0.8333, 0.5, 0.2458], ["H", 0.0, 0.8333, 0.2458], ["H", 0.0, 0.3333, 0.2458], ["Ho", 0.8597, 0.7909, 0.8764], ["Y", 0.1864, 0.1632, 0.6358], ["O", 0.6497, 0.6844, 0.7739], ["O", 0.1553, 0.86, 0.6045], ["O", 0.4062, 0.63, 0.8202], ["Ho", 0.8602, 0.8554, 0.6361], ["O", 0.4004, 0.806, 0.8805], ["O", 0.1645, 0.8315, 0.964], ["O", 0.1022, 0.2326, 0.9139], ["Y", 0.2135, 0.7422, 0.6294], ["O", 0.8276, 0.1748, 0.8598], ["O", 0.0289, 0.7324, 0.7826], ["O", 0.087, 0.2667, 0.6674], ["Y", 0.6487, 0.7355, 0.8191], ["Y", 0.1426, 0.6505, 0.7559], ["O", 0.8322, 0.6705, 0.6075], ["O", 0.5008, 0.4887, 0.7207], ["O", 0.8739, 0.769, 0.7111], ["O", 0.0737, 0.1643, 0.8144], ["O", 0.8912, 0.5236, 0.7391], ["O", 0.6019, 0.0905, 0.7865], ["O", 0.5054, 0.5001, 0.6072], ["O", 0.6791, 0.327, 0.606], ["Y", 0.6443, 0.7073, 0.6958], ["O", 0.6289, 0.7221, 0.8661], ["O", 0.8288, 0.1834, 0.9658], ["O", 0.0192, 0.5007, 0.9631], ["O", 0.0199, 0.5268, 0.6074], ["Y", 0.5459, 0.321, 0.7045], ["Ho", 0.0309, 0.1756, 0.869], ["Y", 0.2573, 0.3691, 0.7012], ["Y", 0.5522, 0.1678, 0.9396], ["O", 0.4839, 0.9866, 0.9668], ["Ho", 0.1923, 0.1158, 0.9381], ["O", 0.3875, 0.5643, 0.6752], ["Y", 0.7715, 0.3141, 0.7626], ["O", 0.0977, 0.5986, 0.6662], ["O", 0.1575, 0.3292, 0.6089], ["Ho", 0.5702, 0.9844, 0.7477], ["O", 0.9881, 0.9531, 0.7714], ["Ho", 0.6871, 0.179, 0.8277], ["O", 0.4015, 0.575, 0.9161], ["Ho", 0.9392, 0.6044, 0.696], ["O", 0.1878, 0.8123, 0.8313], ["O", 0.7605, 0.9371, 0.67], ["Ho", 0.41, 0.8585, 0.8146], ["O", 0.8194, 0.67, 0.9664], ["Ho", 0.0676, 0.9432, 0.8153], ["O", 0.0788, 0.1467, 0.7197], ["Y", 0.9756, 0.5974, 0.8179], ["Y", 0.8589, 0.7325, 0.7572], ["O", 0.6663, 0.8458, 0.6088], ["O", 0.0859, 0.9829, 0.8631], ["O", 0.8429, 0.9668, 0.8951], ["O", 0.0643, 0.9526, 0.661], ["Ho", 0.3602, 0.8278, 0.9318], ["Y", 0.2038, 0.4107, 0.8127], ["Y", 0.8185, 0.0268, 0.9385], ["Y", 0.644, 0.9574, 0.8753], ["O", 0.489, 0.9935, 0.606], ["O", 0.8664, 0.7452, 0.8294], ["Ho", 0.1321, 0.9848, 0.7026], ["Y", 0.6756, 0.4803, 0.6324], ["O", 0.7243, 0.4613, 0.6778], ["O", 0.7798, 0.3921, 0.8061], ["O", 0.3415, 0.1822, 0.6069], ["O", 0.7974, 0.2199, 0.6645], ["O", 0.6692, 0.6625, 0.6532], ["O", 0.1674, 0.7936, 0.7151], ["Y", 0.9875, 0.3523, 0.6365], ["O", 0.6761, 0.3486, 0.9656], ["O", 0.8323, 0.1693, 0.608], ["O", 0.3461, 0.0579, 0.9141], ["O", 0.1505, 0.7451, 0.9079], ["O", 0.4909, 0.4861, 0.9671], ["O", 0.2591, 0.374, 0.7698], ["Y", 0.0365, 0.1682, 0.7643], ["O", 0.4786, 0.047, 0.8472], ["Y", 0.4747, 0.6524, 0.6342], ["O", 0.6383, 0.9261, 0.8263], ["Ho", 0.2716, 0.926, 0.874], ["O", 0.5294, 0.7965, 0.7198], ["O", 0.6686, 0.8296, 0.9637], ["Y", 0.1888, 0.4502, 0.9375], ["O", 0.616, 0.0172, 0.9182], ["O", 0.4261, 0.8291, 0.6548], ["O", 0.1796, 0.3076, 0.9674], ["O", 0.8029, 0.6459, 0.9107], ["Ho", 0.388, 0.6027, 0.8718], ["Y", 0.9764, 0.6558, 0.9389], ["O", 0.5865, 0.1903, 0.7326], ["Y", 0.3171, 0.7139, 0.6935], ["O", 0.3262, 0.6607, 0.6046], ["Ho", 0.429, 0.5907, 0.7554], ["O", 0.0054, 0.0182, 0.6066], ["O", 0.9955, 0.0013, 0.964], ["O", 0.3621, 0.1721, 0.967], ["O", 0.3244, 0.6607, 0.9645], ["O", 0.1906, 0.4047, 0.8586], ["O", 0.2284, 0.5402, 0.7262], ["Ho", 0.6228, 0.6334, 0.938], ["O", 0.377, 0.7871, 0.7692], ["Y", 0.8848, 0.1316, 0.6942], ["Y", 0.645, 0.0292, 0.6375], ["O", 0.078, 0.4979, 0.7928], ["O", 0.3275, 0.2026, 0.687], ["O", 0.8309, 0.1526, 0.7438]]}, "structure_after_r2scan": {"lattice_angstrom": [[9.228, 5.328, 0.0], [-9.228, 5.328, 0.0], [0.0, 0.0, 47.885]], "sites_fractional": [["Si", 0.0031, 0.5069, 0.5731], ["Si", 0.1653, 0.8426, 0.5713], ["Si", 0.0008, 0.0041, 0.5719], ["Si", 0.1654, 0.3328, 0.5739], ["Si", 0.332, 0.6662, 0.5706], ["Si", 0.3378, 0.1703, 0.5729], ["Si", 0.5006, 0.4983, 0.5725], ["Si", 0.666, 0.8363, 0.5732], ["Si", 0.4962, 0.9993, 0.5725], ["Si", 0.6692, 0.3302, 0.5722], ["Si", 0.8339, 0.6681, 0.5727], ["Si", 0.832, 0.1672, 0.573], ["C", 0.1674, 0.6721, 0.5591], ["C", 0.3341, 0.0039, 0.5587], ["C", 0.1685, 0.1692, 0.5597], ["C", 0.3327, 0.4981, 0.5598], ["C", 0.5, 0.8335, 0.5593], ["C", 0.5035, 0.335, 0.5593], ["C", 0.6664, 0.6687, 0.5603], ["C", 0.8326, 0.0014, 0.5598], ["C", 0.666, 0.1642, 0.5591], ["C", 0.8348, 0.502, 0.5598], ["C", 0.9963, 0.8353, 0.5588], ["C", 0.0001, 0.3361, 0.5606], ["Si", 0.1665, 0.6677, 0.5197], ["Si", 0.3337, 0.001, 0.5197], ["Si", 0.1671, 0.1672, 0.5201], ["Si", 0.333, 0.4988, 0.5199], ["Si", 0.5004, 0.8336, 0.5198], ["Si", 0.5005, 0.3334, 0.5199], ["Si", 0.6666, 0.6672, 0.5202], ["Si", 0.8328, 1.0, 0.52], ["Si", 0.6664, 0.166, 0.5198], ["Si", 0.8337, 0.5004, 0.52], ["Si", 0.9989, 0.8335, 0.5196], ["Si", 0.9999, 0.3337, 0.5204], ["C", 0.1667, 0.5, 0.5067], ["C", 0.3333, 0.8333, 0.5067], ["C", 0.1667, 1.0, 0.5067], ["C", 0.3333, 0.3333, 0.5067], ["C", 0.5, 0.6667, 0.5067], ["C", 0.5, 0.1667, 0.5067], ["C", 0.6667, 0.5, 0.5067], ["C", 0.8333, 0.8333, 0.5067], ["C", 0.6667, 1.0, 0.5067], ["C", 0.8333, 0.3333, 0.5067], ["C", 0.0, 0.6667, 0.5067], ["C", 0.0, 0.1667, 0.5067], ["Si", 0.1667, 0.5, 0.4671], ["Si", 0.3333, 0.8333, 0.4671], ["Si", 0.1667, 1.0, 0.4671], ["Si", 0.3333, 0.3333, 0.4671], ["Si", 0.5, 0.6667, 0.4671], ["Si", 0.5, 0.1667, 0.4671], ["Si", 0.6667, 0.5, 0.4671], ["Si", 0.8333, 0.8333, 0.4671], ["Si", 0.6667, 1.0, 0.4671], ["Si", 0.8333, 0.3333, 0.4671], ["Si", 0.0, 0.6667, 0.4671], ["Si", 0.0, 0.1667, 0.4671], ["C", 0.1667, 0.6667, 0.454], ["C", 0.3333, 0.0, 0.454], ["C", 0.1667, 0.1667, 0.454], ["C", 0.3333, 0.5, 0.454], ["C", 0.5, 0.8333, 0.454], ["C", 0.5, 0.3333, 0.454], ["C", 0.6667, 0.6667, 0.454], ["C", 0.8333, 0.0, 0.454], ["C", 0.6667, 0.1667, 0.454], ["C", 0.8333, 0.5, 0.454], ["C", 0.0, 0.8333, 0.454], ["C", 0.0, 0.3333, 0.454], ["Si", 0.1667, 0.6667, 0.4145], ["Si", 0.3333, 0.0, 0.4145], ["Si", 0.1667, 0.1667, 0.4145], ["Si", 0.3333, 0.5, 0.4145], ["Si", 0.5, 0.8333, 0.4145], ["Si", 0.5, 0.3333, 0.4145], ["Si", 0.6667, 0.6667, 0.4145], ["Si", 0.8333, 0.0, 0.4145], ["Si", 0.6667, 0.1667, 0.4145], ["Si", 0.8333, 0.5, 0.4145], ["Si", 0.0, 0.8333, 0.4145], ["Si", 0.0, 0.3333, 0.4145], ["C", 1.0, 0.5, 0.4015], ["C", 0.1667, 0.8333, 0.4015], ["C", 0.0, 0.0, 0.4015], ["C", 0.1667, 0.3333, 0.4015], ["C", 0.3333, 0.6667, 0.4015], ["C", 0.3333, 0.1667, 0.4015], ["C", 0.5, 0.5, 0.4015], ["C", 0.6667, 0.8333, 0.4015], ["C", 0.5, 1.0, 0.4015], ["C", 0.6667, 0.3333, 0.4015], ["C", 0.8333, 0.6667, 0.4015], ["C", 0.8333, 0.1667, 0.4015], ["Si", 1.0, 0.5, 0.362], ["Si", 0.1667, 0.8333, 0.362], ["Si", 0.0, 0.0, 0.362], ["Si", 0.1667, 0.3333, 0.362], ["Si", 0.3333, 0.6667, 0.362], ["Si", 0.3333, 0.1667, 0.362], ["Si", 0.5, 0.5, 0.362], ["Si", 0.6667, 0.8333, 0.362], ["Si", 0.5, 1.0, 0.362], ["Si", 0.6667, 0.3333, 0.362], ["Si", 0.8333, 0.6667, 0.362], ["Si", 0.8333, 0.1667, 0.362], ["C", 0.1667, 0.6667, 0.3488], ["C", 0.3333, 0.0, 0.3488], ["C", 0.1667, 0.1667, 0.3488], ["C", 0.3333, 0.5, 0.3488], ["C", 0.5, 0.8333, 0.3488], ["C", 0.5, 0.3333, 0.3488], ["C", 0.6667, 0.6667, 0.3488], ["C", 0.8333, 0.0, 0.3488], ["C", 0.6667, 0.1667, 0.3488], ["C", 0.8333, 0.5, 0.3488], ["C", 0.0, 0.8333, 0.3488], ["C", 0.0, 0.3333, 0.3488], ["H", 0.1667, 0.6667, 0.3265], ["H", 0.3333, 0.0, 0.3265], ["H", 0.1667, 0.1667, 0.3265], ["H", 0.3333, 0.5, 0.3265], ["H", 0.5, 0.8333, 0.3265], ["H", 0.5, 0.3333, 0.3265], ["H", 0.6667, 0.6667, 0.3265], ["H", 0.8333, 0.0, 0.3265], ["H", 0.6667, 0.1667, 0.3265], ["H", 0.8333, 0.5, 0.3265], ["H", 0.0, 0.8333, 0.3265], ["H", 0.0, 0.3333, 0.3265], ["Si", 0.0028, 0.4987, 0.9985], ["Si", 0.1664, 0.8332, 0.9995], ["Si", 0.9974, 0.9971, 0.9988], ["Si", 0.1695, 0.3269, 0.001], ["Si", 0.3292, 0.661, 0.0005], ["Si", 0.3389, 0.1655, 0.0011], ["Si", 0.4971, 0.4947, 0.0003], ["Si", 0.6652, 0.8312, 0.9989], ["Si", 0.4961, 0.9946, 0.0007], ["Si", 0.6668, 0.334, 0.9987], ["Si", 0.8309, 0.6653, 0.0005], ["Si", 0.8316, 0.1696, 0.9994], ["C", 0.1653, 0.6656, 0.0129], ["C", 0.3323, 0.9969, 0.0137], ["C", 0.1667, 0.1603, 0.013], ["C", 0.332, 0.4966, 0.0135], ["C", 0.4988, 0.8289, 0.0125], ["C", 0.5018, 0.3328, 0.0137], ["C", 0.6644, 0.6653, 0.0129], ["C", 0.8318, 0.9997, 0.0117], ["C", 0.664, 0.1651, 0.0126], ["C", 0.8354, 0.4989, 0.012], ["C", 0.9986, 0.8326, 0.0126], ["C", 0.0022, 0.3325, 0.0123], ["Si", 0.1659, 0.6663, 0.0523], ["Si", 0.3329, 0.9993, 0.0528], ["Si", 0.1664, 0.165, 0.0526], ["Si", 0.3331, 0.4994, 0.0527], ["Si", 0.5, 0.8324, 0.0524], ["Si", 0.5006, 0.3333, 0.0527], ["Si", 0.666, 0.6666, 0.0524], ["Si", 0.8329, 0.9997, 0.052], ["Si", 0.6659, 0.1665, 0.0522], ["Si", 0.8339, 0.4996, 0.052], ["Si", 0.9999, 0.8336, 0.0523], ["Si", 0.0004, 0.3337, 0.0522], ["C", 0.1667, 0.5, 0.0656], ["C", 0.3333, 0.8333, 0.0656], ["C", 0.1667, 1.0, 0.0656], ["C", 0.3333, 0.3333, 0.0656], ["C", 0.5, 0.6667, 0.0656], ["C", 0.5, 0.1667, 0.0656], ["C", 0.6667, 0.5, 0.0656], ["C", 0.8333, 0.8333, 0.0656], ["C", 0.6667, 1.0, 0.0656], ["C", 0.8333, 0.3333, 0.0656], ["C", 0.0, 0.6667, 0.0656], ["C", 0.0, 0.1667, 0.0656], ["Si", 0.1667, 0.5, 0.1052], ["Si", 0.3333, 0.8333, 0.1052], ["Si", 0.1667, 1.0, 0.1052], ["Si", 0.3333, 0.3333, 0.1052], ["Si", 0.5, 0.6667, 0.1052], ["Si", 0.5, 0.1667, 0.1052], ["Si", 0.6667, 0.5, 0.1052], ["Si", 0.8333, 0.8333, 0.1052], ["Si", 0.6667, 1.0, 0.1052], ["Si", 0.8333, 0.3333, 0.1052], ["Si", 0.0, 0.6667, 0.1052], ["Si", 0.0, 0.1667, 0.1052], ["C", 0.1667, 0.6667, 0.1183], ["C", 0.3333, 0.0, 0.1183], ["C", 0.1667, 0.1667, 0.1183], ["C", 0.3333, 0.5, 0.1183], ["C", 0.5, 0.8333, 0.1183], ["C", 0.5, 0.3333, 0.1183], ["C", 0.6667, 0.6667, 0.1183], ["C", 0.8333, 0.0, 0.1183], ["C", 0.6667, 0.1667, 0.1183], ["C", 0.8333, 0.5, 0.1183], ["C", 0.0, 0.8333, 0.1183], ["C", 0.0, 0.3333, 0.1183], ["Si", 0.1667, 0.6667, 0.1578], ["Si", 0.3333, 0.0, 0.1578], ["Si", 0.1667, 0.1667, 0.1578], ["Si", 0.3333, 0.5, 0.1578], ["Si", 0.5, 0.8333, 0.1578], ["Si", 0.5, 0.3333, 0.1578], ["Si", 0.6667, 0.6667, 0.1578], ["Si", 0.8333, 0.0, 0.1578], ["Si", 0.6667, 0.1667, 0.1578], ["Si", 0.8333, 0.5, 0.1578], ["Si", 0.0, 0.8333, 0.1578], ["Si", 0.0, 0.3333, 0.1578], ["C", 1.0, 0.5, 0.1708], ["C", 0.1667, 0.8333, 0.1708], ["C", 0.0, 0.0, 0.1708], ["C", 0.1667, 0.3333, 0.1708], ["C", 0.3333, 0.6667, 0.1708], ["C", 0.3333, 0.1667, 0.1708], ["C", 0.5, 0.5, 0.1708], ["C", 0.6667, 0.8333, 0.1708], ["C", 0.5, 1.0, 0.1708], ["C", 0.6667, 0.3333, 0.1708], ["C", 0.8333, 0.6667, 0.1708], ["C", 0.8333, 0.1667, 0.1708], ["Si", 1.0, 0.5, 0.2103], ["Si", 0.1667, 0.8333, 0.2103], ["Si", 0.0, 0.0, 0.2103], ["Si", 0.1667, 0.3333, 0.2103], ["Si", 0.3333, 0.6667, 0.2103], ["Si", 0.3333, 0.1667, 0.2103], ["Si", 0.5, 0.5, 0.2103], ["Si", 0.6667, 0.8333, 0.2103], ["Si", 0.5, 1.0, 0.2103], ["Si", 0.6667, 0.3333, 0.2103], ["Si", 0.8333, 0.6667, 0.2103], ["Si", 0.8333, 0.1667, 0.2103], ["C", 0.1667, 0.6667, 0.2235], ["C", 0.3333, 0.0, 0.2235], ["C", 0.1667, 0.1667, 0.2235], ["C", 0.3333, 0.5, 0.2235], ["C", 0.5, 0.8333, 0.2235], ["C", 0.5, 0.3333, 0.2235], ["C", 0.6667, 0.6667, 0.2235], ["C", 0.8333, 0.0, 0.2235], ["C", 0.6667, 0.1667, 0.2235], ["C", 0.8333, 0.5, 0.2235], ["C", 0.0, 0.8333, 0.2235], ["C", 0.0, 0.3333, 0.2235], ["H", 0.1667, 0.6667, 0.2458], ["H", 0.3333, 0.0, 0.2458], ["H", 0.1667, 0.1667, 0.2458], ["H", 0.3333, 0.5, 0.2458], ["H", 0.5, 0.8333, 0.2458], ["H", 0.5, 0.3333, 0.2458], ["H", 0.6667, 0.6667, 0.2458], ["H", 0.8333, 0.0, 0.2458], ["H", 0.6667, 0.1667, 0.2458], ["H", 0.8333, 0.5, 0.2458], ["H", 0.0, 0.8333, 0.2458], ["H", 0.0, 0.3333, 0.2458], ["Ho", 0.8522, 0.7835, 0.8759], ["Y", 0.1833, 0.1538, 0.6342], ["O", 0.6422, 0.6693, 0.7735], ["O", 0.1556, 0.8574, 0.6048], ["O", 0.4007, 0.6061, 0.8213], ["Ho", 0.8571, 0.8489, 0.6356], ["O", 0.3879, 0.7861, 0.8691], ["O", 0.1633, 0.8334, 0.9653], ["O", 0.0708, 0.2248, 0.9148], ["Y", 0.2103, 0.7369, 0.6294], ["O", 0.8158, 0.1557, 0.8574], ["O", 0.0202, 0.7212, 0.7833], ["O", 0.0898, 0.2619, 0.6668], ["Y", 0.6405, 0.7262, 0.818], ["Y", 0.1385, 0.6427, 0.7568], ["O", 0.8295, 0.6672, 0.6077], ["O", 0.4964, 0.4784, 0.7212], ["O", 0.8741, 0.7652, 0.7112], ["O", 0.0697, 0.1511, 0.817], ["O", 0.8949, 0.5242, 0.7383], ["O", 0.6734, 0.0908, 0.7811], ["O", 0.506, 0.4982, 0.6073], ["O", 0.6795, 0.3252, 0.606], ["Y", 0.6452, 0.7094, 0.6957], ["O", 0.6233, 0.7098, 0.8656], ["O", 0.8304, 0.1819, 0.9655], ["O", 0.016, 0.5028, 0.9631], ["O", 0.0187, 0.5235, 0.6076], ["Y", 0.5469, 0.3137, 0.7051], ["Ho", 0.0206, 0.1619, 0.8685], ["Y", 0.2582, 0.3607, 0.7001], ["Y", 0.5272, 0.1577, 0.9392], ["O", 0.4817, 0.9806, 0.9665], ["Ho", 0.188, 0.1315, 0.9386], ["O", 0.3888, 0.5597, 0.6755], ["Y", 0.7794, 0.303, 0.7602], ["O", 0.0976, 0.5963, 0.6674], ["O", 0.157, 0.3245, 0.6087], ["Ho", 0.5333, 0.9619, 0.7498], ["O", 0.9746, 0.9422, 0.7732], ["Ho", 0.6759, 0.1519, 0.8242], ["O", 0.3941, 0.6041, 0.9169], ["Ho", 0.9361, 0.6022, 0.6959], ["O", 0.1611, 0.7946, 0.8346], ["O", 0.7603, 0.9299, 0.6704], ["Ho", 0.3749, 0.8144, 0.8219], ["O", 0.8238, 0.6684, 0.9663], ["Ho", 0.0588, 0.9284, 0.8165], ["O", 0.0884, 0.134, 0.7195], ["Y", 0.9603, 0.5817, 0.8181], ["Y", 0.8554, 0.7258, 0.7572], ["O", 0.6662, 0.842, 0.609], ["O", 0.0748, 0.9716, 0.8639], ["O", 0.8318, 0.9558, 0.8942], ["O", 0.0622, 0.9411, 0.6606], ["Ho", 0.3843, 0.8066, 0.9335], ["Y", 0.1976, 0.3941, 0.8138], ["Y", 0.824, 0.0331, 0.9375], ["Y", 0.6361, 0.9428, 0.8738], ["O", 0.4882, 0.9897, 0.6062], ["O", 0.8553, 0.7361, 0.8292], ["Ho", 0.1383, 0.978, 0.7012], ["Y", 0.6736, 0.4755, 0.6323], ["O", 0.7234, 0.4563, 0.6785], ["O", 0.7736, 0.3731, 0.8047], ["O", 0.3439, 0.1803, 0.6068], ["O", 0.7981, 0.2138, 0.6642], ["O", 0.6681, 0.6577, 0.6539], ["O", 0.1742, 0.7922, 0.7161], ["Y", 0.9856, 0.345, 0.6352], ["O", 0.6649, 0.3353, 0.9647], ["O", 0.8305, 0.1644, 0.6076], ["O", 0.3339, 0.0881, 0.9107], ["O", 0.1821, 0.7513, 0.9099], ["O", 0.4944, 0.4896, 0.9664], ["O", 0.2578, 0.3602, 0.7711], ["Y", 0.0387, 0.1599, 0.7629], ["O", 0.4599, 0.0361, 0.8428], ["Y", 0.475, 0.6494, 0.6339], ["O", 0.6165, 0.9087, 0.8254], ["Ho", 0.2675, 0.9253, 0.8757], ["O", 0.524, 0.7894, 0.7222], ["O", 0.6684, 0.831, 0.9632], ["Y", 0.1719, 0.4512, 0.9383], ["O", 0.5921, 0.9985, 0.9158], ["O", 0.4251, 0.8234, 0.6556], ["O", 0.1823, 0.3129, 0.9668], ["O", 0.8163, 0.6511, 0.9107], ["Ho", 0.3852, 0.5868, 0.872], ["Y", 0.9945, 0.6714, 0.9394], ["O", 0.5752, 0.1778, 0.7347], ["Y", 0.3125, 0.7045, 0.6935], ["O", 0.3256, 0.658, 0.6049], ["Ho", 0.4242, 0.5706, 0.7549], ["O", 0.001, 0.0119, 0.6065], ["O", 0.9932, 0.0015, 0.9636], ["O", 0.354, 0.1658, 0.9669], ["O", 0.3163, 0.6481, 0.9663], ["O", 0.1896, 0.388, 0.8599], ["O", 0.2321, 0.533, 0.7273], ["Ho", 0.6418, 0.6402, 0.9401], ["O", 0.3616, 0.7912, 0.7735], ["Y", 0.8919, 0.131, 0.6935], ["Y", 0.6447, 0.0242, 0.6369], ["O", 0.0876, 0.503, 0.7955], ["O", 0.332, 0.1965, 0.6866], ["O", 0.8816, 0.1967, 0.7384]]}, "definitions": "The barrier for holes is the channel's valence edge less the insulator's, and that for electrons is the insulator's conduction edge less the channel's. By our own rule, the glass's valence edge passes over one filled level for every 20 anions, which in oxides usually puts it 0.2 to 0.7 eV under the highest, and with nitrogen can put it further. Its conduction edge passes over up to as many empty levels that are spread over fewer than ten atoms.", "run_times": ["r²SCAN and HSE06 on the channel's crystal in our DFT code (8 atoms): 8 s on 16 vCPUs (Intel Xeon).", "melt, quench and vibrations of the glass with PET-MAD, 6 runs (100 atoms): 1,568 to 2,231 s each on 4 vCPUs (AMD EPYC).", "r²SCAN relaxation of the glass in our DFT code, 6 runs (100 atoms): 233 to 641 s each on 16 vCPUs (Intel Xeon).", "levels of the glass in our DFT code, once with HSE06 and twice with dielectric-dependent PBE0, 6 runs (100 atoms): 333 to 576 s each on 16 vCPUs (Intel Xeon).", "melt and quench of the insulator on the channel with PET-MAD, 10 runs (275 atoms): 631 to 1,515 s each on 16 vCPUs (AMD EPYC, Intel Xeon).", "r²SCAN relaxation of the stack in our DFT code, 10 runs (371 atoms): 283 to 717 s each on 16 vCPUs (Intel Xeon)."]}